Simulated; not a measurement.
{"formula": "CaCu(AsO4)(OH)", "space_group": "P2_12_12_1", "property": "refractive index and optical absorption", "method": {"name": "r²SCAN by independent particles, moved to HSE06's gap, without excitons, local fields, phonons or spin–orbit coupling", "program": "dft", "known_error": "We have no test on magnets, and in our tests on 54 other crystals with direct gaps over 1.2 eV, it missed the refractive index measured below the gap by 3% on average."}, "notes": ["The onsets share the error of HSE06's gap. In our tests on nine magnetic oxides of copper, HSE06's gap was always wider than the measured one, by 1.4 eV on average.", "The remaining notes are on the crystal's structure and ground state.", "r²SCAN can choose the wrong magnetic order, or give one to a crystal that really has none."], "caution": "Some of these results are doubtful; see the notes after them.", "structure": {"cell": {"a": 5.81, "b": 7.35, "c": 9.311}, "sites": [["Ca", "4a", 0.0212, 0.1335, 0.1772], ["Cu", "4a", 0.2509, 0.2542, 0.499], ["H", "4a", -0.0146, 0.4915, 0.0185], ["As", "4a", 0.0157, 0.6178, 0.6661], ["O", "4a", 0.0036, 0.11, 0.4322], ["O", "4a", 0.0038, 0.9371, 0.9533], ["O", "4a", 0.0881, 0.7907, 0.5554], ["O", "4a", 0.2363, 0.1387, 0.7464], ["O", "4a", 0.2437, 0.5995, 0.7776]], "relaxed_in": "r²SCAN", "starting_structure": "a measured one from the Crystallography Open Database"}, "values": {"refractive_index_at_long_wavelengths": 1.77, "electronic_permittivity": 3.15, "refractive_index_at_589_nm": 1.8, "refractive_index_at_589_nm_by_polarisation": {"along a": 1.83, "along b": 1.79, "along c": 1.78}, "birefringence_at_long_wavelengths": 0.044, "birefringence_at_589_nm": 0.05, "abbe_number": 40, "onset_of_direct_absorption_at_1_per_μm_eV": 4.1, "onset_above_band_gap_eV": 0.1, "onset_of_direct_absorption_at_10_per_μm_eV": 4.28, "direct_absorption_at_589_nm_per_μm": 0, "efficiency_of_an_ideal_solar_cell_0.5_μm_thick_by_direct_absorption_percent": 0.0}, "measured": ["Measured: refractive index 1.831 (conichalcite, single crystal, at 589 nm, middle principal value, natural crystal, minor V for As).", "Measured: refractive index 1.8 (higginsite, single crystal, at 589 nm, least principal value).", "Measured: refractive index 1.831 (higginsite, single crystal, at 589 nm, middle principal value).", "Measured: refractive index 1.815 (conichalcite, at 589 nm, greatest principal value, natural sample from Guchab).", "Measured: refractive index 1.78 (conichalcite, at 589 nm, least principal value, natural sample from Guchab).", "Measured: refractive index 1.795 (conichalcite, at 589 nm, middle principal value, natural sample from Guchab).", "Measured: refractive index 1.846 (conichalcite, single crystal, at 589 nm, greatest principal value, natural crystal, minor V for As).", "Measured: refractive index 1.8 (conichalcite, single crystal, at 589 nm, least principal value, natural crystal, minor V for As)."], "ground_state": {"method": "r²SCAN", "program": "dft", "energy_above_hull_meV_per_atom": 0, "magnetic_order": "antiferromagnetic"}, "notes_on_the_results": {"notes": ["Every transition is moved up by 2.67 eV, which makes the least direct gap 4.00 eV, as in HSE06. That is also its band gap.", "The transition across r²SCAN's least direct gap is forbidden or nearly so: its Kane energy 2|p|²/m is under 0.01 eV. No transition at that point up to 3.0 eV higher has a mean Kane energy of 1 eV.", "Some polarisation reaches 1 per μm at 4.07 eV, and at 4.19 eV all of them do, a spread of 0.11 eV. By axis, it is first reached at 4.18 eV along a, 4.12 eV along b and 4.07 eV along c.", "Up to 11 eV, the mean ε₂, smoothed by 0.1 eV, has peaks of 0.82 at 4.4 eV, 0.78 at 4.8 eV and 1.7 at 8.3 eV.", "The shift exceeds the gap that it corrects, so the strength of the absorption near the edge is uncertain. Where that absorption is strong, the index is uncertain too, even at long wavelengths. In a magnet one shift for all transitions is crude, and those within an ion's own shell, which colour many such crystals, are missing. Its magnetic order, with its orbitals, has less symmetry than the given structure, and so adds to any difference between polarisations. Domains, or warmth, would average that part out.", "The order of its spins splits polarisations that the given structure makes alike, so the spread of the onsets is unsure, and the birefringence may owe something to that order.", "The remaining notes are on the crystal's structure and ground state.", "Without a U, the gap in r²SCAN of a compound with moments on an open d shell can be several times too narrow."]}, "run_times": {"this_property": ["HSE06 single point (72 atoms, 9 k-points, spin-polarised): 66 s on 32 vCPUs (AMD EPYC).", "r²SCAN single point with independent-particle optics (72 atoms, 64 k-points, 525 bands, k·p interpolation between the k-points, spin-polarised): 8.6 min on 16 vCPUs (AMD EPYC).", "r²SCAN single point with independent-particle optics (72 atoms, 64 k-points, 1 k-point for the optics, 128 empty bands, spin-polarised): 11 min on 16 vCPUs (AMD EPYC).", "Together these used 5.8 vCPU-hours."]}}